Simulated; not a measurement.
{"property": "capture of carriers at a defect's level", "host": "α-Al₂O₃", "formula": "Al2O3", "space_group": "R-3c", "defect": "Ge on a site of Al next to a vacancy of O", "symbol": "Ge_Al–v_O", "level": "(-2/-3)", "series": ["Capture at the levels of Ge_Al–v_O in α-Al₂O₃", "Capture at the (-2/-3) level of Ge_Al in α-Al₂O₃, alone and with a neighbouring defect", "Capture at the (-2/-3) level of v_O in α-Al₂O₃, alone and with a neighbouring defect"], "method": "Every value is calculated by DFT, and not measured, in our plane-wave PAW DFT code. Each is under its method's name: the screened hybrid HSE06; DD-r²SCAN, which is r²SCAN with a share of 1/ε∞ = 0.322 of unscreened exact exchange; the middle-range hybrid HISS; or plain r²SCAN, whose gap is too narrow. The cell has 190 sites, on r²SCAN's lattice, with one mean-value k-point and smooth cutoffs centred on 510 eV (HSE06 and HISS) and 540 eV (DD-r²SCAN and r²SCAN). Each charge's start came from a search of many sites, shapes and spins in r²SCAN and HSE06, on an earlier build. HSE06 relaxed those starts. To find two states that a downhill path joins, one charge's structure is then given the other charge and relaxed. Each method relaxed both states at those spins, and followed each along the line through the minima, with closed shells kept unpolarised. Lower electronic states were searched for at both minima's structures, and not at the other points. The points take a looser SCF tolerance than the default, which moved a test's energy by under 0.2 meV. Where the carrier leaves its orbital on the defect, the difference of the two curves is extended as a straight line. Levels have Kumagai and Oba's correction (Phys. Rev. B 89, 195205), and count from that method's own band edges. The ions beyond the cell are added, as a second vibration that a point charge displaces, to the relaxation energies, Huang–Rhys factors, light, barriers and cross-sections. Cross-sections follow Alkauskas, Yan and Van de Walle (Phys. Rev. B 90, 075202), on each method's anharmonic curves. All take HSE06's electron–phonon coupling with the bands within 26 meV of the edge, uncorrected for the cell's charge, and a point charge's Sommerfeld factor at HSE06's harmonic mean mass. That analysis is by our own code. There is no spin–orbit coupling, dispersion term, vibrational entropy or narrowing of the gap by vibrations.", "lab_check": {"result": "This kind missed most of the marks that were set before it was compared with measurements. Only its levels passed. The figures are HSE06's, mostly for Si, Ge and GaN, and no gate oxide or silicon nitride was checked.", "levels": "Passed in HSE06 and DD-r²SCAN, and missed in the other two. 55 of 57 were found, and missed by 0.13 eV on average (10% of the gap), and by up to 0.67. DD-r²SCAN's missed by 0.13, HISS's by 0.18 and r²SCAN's by 0.28. Differences within a host missed by 0.14 eV, which is 90% of their mean size, though those over 0.2 eV had the right sign in 93% of pairs. The only three in oxides (Ga₂O₃ and ZnO) were all about 0.4 eV too shallow (34 to 71% of their depth). HSE06's gaps of GaN and AlN are 8% too narrow, and the other hybrids' 5 to 16% too wide. Oxides' gaps may be further off.", "relaxation_energies": "Missed. 20 were too large by 0.17 eV on average (53% of the measured mean), as an offset and not a factor, and the other hybrids' were larger still. In GaN about 0.07 eV of that comes from how the measured ones are defined. Changes within a host were good to 28%, and those over 0.1 eV had the right sign in 96% of pairs. Ten phonon energies were 37% too low, largely as they leave out the ions beyond the cell.", "light": "Missed. All 16 energies were too low, by 0.45 eV on average (17%; DD-r²SCAN's missed by 12% and HISS's by 11%) and by up to 1.3 in ZnO, though changes over 0.2 eV within a host all had the right sign. Ten widths in GaN were within 11% on average, but their order was unreliable.", "cross_sections": "Missed badly. 30 of 44 got a value. The 16 that release under three times their relaxation energy were off by a median factor of 10, and by up to 10⁵. The other 14 were off by a median factor of about 6,000, and by up to 10¹⁰ or more, nearly all too low, as were all 7 at attractive centres.", "barriers": "Missed. The cross-sections' own had a value for only 11, which missed by 0.02 eV on average, or as much as their size. Of the 16 classical barriers on the curves, 8 were under 0.1 eV, and the rest were 0.12 to 2.3 eV. So a high barrier or a small cross-section here doesn't show that the real capture is slow."}, "known_error": "A random sample, of 69 levels of 25 defects, was repeated in HSE06 in a cell about twice as large, at one k-point. In gaps over 2 eV the levels moved by 0.3% of the gap on average, the relaxation energies by 1.5% of their mean and the barriers by 5% of theirs. In narrower gaps those were 1.3%, 7% and 27%, the last mostly in a few cases. Cross-sections typically moved under twofold, but at worst by over 10⁵ (in Ge). By the later, fuller set of those repeats, about one in nine distances between the minima, and one in seven Huang–Rhys factors, moved by 10% or more. Searching 26 crossings in all coordinates changed their barriers by about 20% of their mean, and lowered 5 by over 0.1 eV. In a small cell, VASP's HSE06 repeated 172 sums of the two relaxation energies to 0.3% of their mean in the wider gaps, and to 0.5% in the narrower. In one more it ended in another electronic state, and was 55% higher. A barrier that rests on an extended curve is rough. Searching 61 defects again, with three times the random moves, found a lower state at 7 of their 183 stable charges (4%).", "definitions": "Q is the mass-weighted distance along the straight line from the higher charge's minimum (x = 0) to the lower's (x = 1). A charge's relaxation energy is its energy at the other's structure above its own minimum. Its phonon energy is from the cell's curvature along Q about that minimum, and its Huang–Rhys factor counts the phonons in its relaxation. A barrier on the curves is the least classical energy at which the two states meet, with the carrier at its band's edge. Tunnelling or a crossing off the line can make a real activation energy far lower, and a repulsive centre's field adds to it. Marcus's is (released − λ)²/4λ, for the mean relaxation energy λ, where the two are within twofold. A capture is inverted if it releases more than the final charge's relaxation energy. Light's energies are vertical ones, between the level and that band's edge. They're given where they lie in the gap and both charges keep the carrier on the defect, and don't show that it glows. A width is at half height, for a Gaussian. It takes one vibration along the line for all those in the cell, and so is narrower than they would give wherever soft and stiff ones both take part. A cross-section is for direct capture by many phonons alone, into one final structure, and is the coefficient over √(3kT/m), with the density-of-states mass. It leaves out capture through excited or hydrogen-like states, other vibrations, Auger capture and light, so a real one can be far larger. The carrier is taken to be in its band, though many oxides trap holes by themselves. A host's atom between the sites, with an empty site beside it, has sometimes just swung aside by about 1 Å, with its bonds whole. A small v is a vacancy.", "notes_with_values_in_HSE06_unless_they_name_another_method": ["Some of these results are doubtful; see the notes after them."], "band_gap_eV": {"HSE06": 8.11, "DD-r²SCAN": 10.15, "HISS": 9.45, "r²SCAN": 7.15}, "level_above_valence_band_eV": {"HSE06": 7.0, "DD-r²SCAN": 8.22, "HISS": 7.75, "r²SCAN": 6.29}, "distance_between_the_minima_u½Å": {"HSE06": 2.34, "DD-r²SCAN": 2.62, "HISS": 2.59, "r²SCAN": 2.25}, "longest_move_of_an_atom_Å": {"HSE06": 0.19, "DD-r²SCAN": 0.22, "HISS": 0.22, "r²SCAN": 0.18}, "part_of_each_relaxation_energy_from_ions_beyond_the_cell_eV": 0.39, "states": [{"charge": -2, "net_spin_μB": 1, "structure_in_HSE06": "One Ge lies 0.79 Å from a 4-fold site of O, with 4 O at 2.12 to 2.68 Å and 3 Al at 2.34 to 2.68 Å. A 6-fold site of Al is empty, 1.11 Å from the Ge.", "relaxation_energy_eV": {"HSE06": 1.29, "DD-r²SCAN": 1.38, "HISS": 1.38, "r²SCAN": 1.26}, "phonon_energy_meV": {"HSE06": 38, "DD-r²SCAN": 37, "HISS": 37, "r²SCAN": 39}, "Huang_Rhys_factor": {"HSE06": 27.0, "DD-r²SCAN": 30.0, "HISS": 30.0, "r²SCAN": 26.0}}, {"charge": -3, "net_spin_μB": 0, "structure_in_HSE06": "One Ge lies 0.83 Å from a 4-fold site of O, with 4 Al at 2.36 to 2.98 Å and 8 O at 2.43 to 2.96 Å. A 6-fold site of Al is empty, 1.07 Å from the Ge. Only an atom's twelve nearest neighbours are counted, and others may be as near as the last.", "relaxation_energy_eV": {"HSE06": 1.35, "DD-r²SCAN": 1.46, "HISS": 1.47, "r²SCAN": 1.31}, "phonon_energy_meV": {"HSE06": 38, "DD-r²SCAN": 36, "HISS": 37, "r²SCAN": 39}, "Huang_Rhys_factor": {"HSE06": 29.0, "DD-r²SCAN": 33.0, "HISS": 33.0, "r²SCAN": 27.0}}], "electron_capture": {"reaction": "Ge_Al–v_O(-2) + e⁻ → Ge_Al–v_O(-3)", "centre": "repulsive", "energy_released_eV": {"HSE06": 1.11, "DD-r²SCAN": 1.93, "HISS": 1.7, "r²SCAN": 0.86}, "barrier_on_the_curves_eV": {"HSE06": 0.01, "DD-r²SCAN": 0.04, "HISS": 0.01, "r²SCAN": 0.04}, "Marcus's_barrier_eV": {"HSE06": 0.01, "DD-r²SCAN": 0.05, "HISS": 0.01, "r²SCAN": 0.03}, "emitted_light_eV": {"DD-r²SCAN": 0.47, "HISS": 0.23}, "absorbed_light_that_frees_the_carrier_eV": {"HSE06": 2.4, "DD-r²SCAN": 3.31, "HISS": 3.08, "r²SCAN": 2.12}, "direct_multiphonon_cross_section_at_300_K_cm²": {"HSE06": 1.3e-19, "DD-r²SCAN": 8.9e-20, "HISS": 1.8e-19, "r²SCAN": 4.8e-20}, "its_range_among_the_hybrids_in_decades": 0.3, "in_HSE06": {"coupling_eV_per_u½Å": 0.012, "coupling_taken_at": "Ge_Al–v_O(-3)", "Sommerfeld_factor_at_300_K": 0.00023, "coefficient_at_300_K_cm³_per_s": 2.4e-12, "cross_section_cm²": {"150 K": 1.1e-20, "450 K": 3.7e-19}, "its_activation_energy_near_300_K_eV": 0.08}}, "hole_capture": {"reaction": "Ge_Al–v_O(-3) + h⁺ → Ge_Al–v_O(-2)", "centre": "attractive", "energy_released_eV": {"HSE06": 7.0, "DD-r²SCAN": 8.22, "HISS": 7.75, "r²SCAN": 6.29}, "barrier_rests_on_an_extended_curve_in": "HSE06, DD-r²SCAN, HISS and r²SCAN", "barrier_on_the_curves_eV": {"HSE06": "over 2.5", "DD-r²SCAN": "over 2.5", "HISS": "over 2.5", "r²SCAN": "over 2.5"}, "Marcus's_barrier_eV": {"HSE06": "over 2.5", "DD-r²SCAN": "over 2.5", "HISS": "over 2.5", "r²SCAN": "over 2.5"}, "emitted_light_eV": {"HSE06": 5.71, "DD-r²SCAN": 6.84, "HISS": 6.36, "r²SCAN": 5.03}, "its_width_at_0_K_eV": {"HSE06": 0.64, "DD-r²SCAN": 0.64, "HISS": 0.64, "r²SCAN": 0.63}, "absorbed_light_that_frees_the_carrier_eV": {"DD-r²SCAN": 9.68, "HISS": 9.22}, "doubts_on_the_cross_section": "In HSE06 the capture releases over three times its relaxation energy, where one vibration gives far too little, and other routes usually take over. An attractive centre often captures much faster through its hydrogen-like states.", "direct_multiphonon_cross_section_at_300_K_cm²": {"HSE06": "under 1e-24", "DD-r²SCAN": "under 1e-24", "HISS": "under 1e-24", "r²SCAN": "under 1e-24"}, "in_HSE06": {"coupling_eV_per_u½Å": 0.034, "coupling_taken_at": "Ge_Al–v_O(-2)", "Sommerfeld_factor_at_300_K": 46.0}}, "agreement_between_methods": {"the_level_lies": {"in the gap's upper half": "HSE06, DD-r²SCAN, HISS and r²SCAN"}, "the_lower_barrier_on_the_curves_is": {"the electron's": "HSE06, DD-r²SCAN, HISS and r²SCAN"}, "the_electron's_capture_is": {"not inverted": "HSE06 and r²SCAN", "inverted": "DD-r²SCAN and HISS"}, "the_hole's_capture_is": {"inverted": "HSE06, DD-r²SCAN, HISS and r²SCAN"}, "range_of_λ_among_the_hybrids_as_percent_of_its_mean": 8}, "atoms_in_HSE06": {"orbital_that_takes_the_carrier": "By Löwdin's projections at x = 0.5 and one k-point, which can make like atoms differ, it has 57% on Ge1 (mostly p), 7% on O3 (mostly p) and 7% on Al4 (mostly p), and 1% on the half of the atoms that is furthest from the defect.", "bonds_and_near_distances_that_change_most_Å_from_-2_to_-3": ["O1–Ge1 2.123 → 2.430", "Al4–Ge1 2.680 → 2.558", "O1–Al3 2.009 → 1.913", "O7–Al4 2.033 → 2.128", "O8–Al5 2.046 → 2.140", "Al4–O6 1.871 → 1.936"], "columns": "atom | place at x = 0, in Å from the defect's middle | move to x = 1, in Å | moments at x = 0 and 1, in μB | Bader charges likewise", "nearest_atoms": ["Ge1 | -0.30 0.38 0.27 | 0.15 -0.04 0.12 | 0.48 0.00 | -0.62 -1.17", "O1 | -1.21 -0.30 -1.53 | -0.04 -0.05 -0.14 | 0.02 0.00 | -1.63 -1.68", "O2 | 2.16 -0.52 0.61 | 0.09 0.00 0.00 | 0.06 0.00 | -1.70 -1.71", "O3 | -0.79 -1.94 0.63 | -0.05 -0.15 -0.02 | 0.09 0.00 | -1.68 -1.72", "O4 | 1.07 -1.69 -1.72 | 0.00 -0.01 -0.01 | 0.01 0.00 | -1.71 -1.71", "O5 | 1.15 1.03 -1.90 | -0.01 0.01 -0.02 | 0.00 0.00 | -1.72 -1.72", "Al1 | -2.23 0.92 1.48 | 0.07 0.03 -0.01 | 0.05 0.00 | 2.46 2.41", "Al2 | 0.47 2.31 -0.87 | 0.00 -0.03 0.04 | 0.05 0.00 | 2.50 2.48", "Al3 | 0.36 -0.36 -2.78 | -0.04 0.00 0.03 | 0.01 0.00 | 2.59 2.59", "Al4 | 0.28 2.45 1.87 | -0.11 -0.01 -0.06 | 0.05 0.00 | 2.56 2.49", "Al5 | -2.05 -1.74 -0.70 | 0.05 0.04 -0.03 | 0.01 0.00 | 2.59 2.59", "O6 | 1.16 1.00 2.66 | 0.00 -0.01 -0.02 | 0.01 0.00 | -1.72 -1.72", "O7 | 1.85 2.44 0.58 | 0.05 0.03 -0.01 | 0.01 0.00 | -1.75 -1.75", "O8 | -2.90 -3.09 0.58 | -0.05 -0.01 0.00 | 0.00 0.00 | -1.72 -1.72"]}, "curves_in_HSE06": {"columns": "x | Q in u½Å | the cell's energy in eV above its own minimum, of Ge_Al–v_O(-2) | of Ge_Al–v_O(-3). Brackets mark a point that the curve leaves out, as one charge's electrons are changing their state there or before it, and a dash one that wasn't obtained.", "points": ["-1.46 | -3.42 | 2.651 | –", "-1.13 | -2.64 | 1.439 | (3.983)", "-0.77 | -1.81 | 0.626 | (2.863)", "-0.39 | -0.91 | 0.150 | 1.814", "0.00 | 0.00 | 0.000 | 0.955", "0.25 | 0.59 | 0.058 | 0.540", "0.50 | 1.17 | 0.229 | 0.241", "0.75 | 1.76 | 0.509 | 0.060", "1.00 | 2.34 | 0.894 | 0.000", "1.38 | 3.23 | 1.673 | 0.139", "1.79 | 4.20 | (2.633) | 0.597", "2.22 | 5.19 | – | 1.397", "2.66 | 6.24 | – | 2.597"]}, "host_crystal": {"primitive_cell_Å": ["-4.7596 0.0000 0.0000", "2.3798 -4.1219 0.0000", "-2.3798 1.3740 4.3321"], "supercell_matrix": [[-2, -3, -1], [0, 2, -1], [3, 0, -1]], "nearest_image_Å": 12.7, "means_over_directions_in_r²SCAN": {"optical_permittivity": 3.1, "static_permittivity": 10.1, "mean_longitudinal_optical_phonon_meV": 108}, "masses_of_one_band_and_valley_in_HSE06": {"electron": {"density_of_states": 0.38, "harmonic_mean": 0.38}, "hole": {"density_of_states": 2.1, "harmonic_mean": 0.9}}}, "notes_on_the_results": {"notes_with_values_in_HSE06_unless_they_name_another_method": ["The search for starts, in HSE06 or r²SCAN, met a state well under its own lowest Ge_Al–v_O(-3), at this charge or another, in which the host had rearranged further or another defect had formed. That state wasn't taken as a start.", "At its own structure Ge_Al–v_O(-3) has a lower electronic state than the one whose values are given: by 0.03 eV in DD-r²SCAN (net spin 0 μB).", "At the other charge's structure Ge_Al–v_O(-3) has a lower electronic state than the one whose values are given: by 0.12 eV in DD-r²SCAN (net spin 0 μB), 0.06 eV in HISS (net spin 0 μB) and 0.12 eV in r²SCAN (net spin 0 μB)."]}, "run_times": ["HSE06 relaxation and search for lower electronic states in our DFT code, 3 runs (189 atoms): 22 to 40 s each on one H100.", "HSE06 in our DFT code: both charges' relaxations, the points of both curves, and the searches for lower electronic states (189 atoms): 149 s on one H100.", "HSE06 relaxation of the perfect supercell, and band edges in the primitive cell, in our DFT code (190 atoms): 22 s on one H200.", "HSE06 electron–phonon couplings with the band edges in our DFT code (189 atoms): 126 s on one H100.", "DD-r²SCAN in our DFT code: both charges' relaxations, the points of both curves, and the searches for lower electronic states (189 atoms): 366 s on one H100.", "DD-r²SCAN relaxation of the perfect supercell, and band edges in the primitive cell, in our DFT code (190 atoms): 14 s on one H200.", "HISS in our DFT code: both charges' relaxations, the points of both curves, and the searches for lower electronic states (189 atoms): 307 s on one H100.", "HISS relaxation of the perfect supercell, and band edges in the primitive cell, in our DFT code (190 atoms): 28 s on one H200.", "r²SCAN in our DFT code: both charges' relaxations, the points of both curves, and the searches for lower electronic states (189 atoms): 961 s on 32 vCPUs (AMD EPYC 9755).", "r²SCAN relaxation of the perfect supercell, and band edges in the primitive cell, in our DFT code (190 atoms): 12 s on 32 vCPUs (AMD EPYC)."]}